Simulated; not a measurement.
{"formula": "Cr2RhIr", "space_group": "Pmm2", "property": "magnetic ordering temperature, exchange couplings and magnons", "method": {"name": "r²SCAN linear response, with a classical Monte Carlo", "program": "The DFT code and UppASD 6.0.2"}, "notes": ["The spins are turned slightly, with all the electrons free to relax, and the energy is mapped on E = −Σ J e·e over pairs of unit vectors, so a positive J favours parallel spins.", "The Curie–Weiss temperature is much rougher than an ordering temperature, and can have the wrong sign where couplings compete.", "A coupling's neighbours are the number of such pairs that an atom of its first site has, on average.", "An element's sites are numbered as they come in the structure.", "The values leave out spin–orbit coupling.", "The remaining notes are on the crystal's structure and ground state.", "A non-collinear magnetic order, of which none was calculated, may be lower.", "r²SCAN can give a metal moments that are too large, or that the real one lacks, and can choose the wrong order.", "r²SCAN's large moments on Cr made several metals' volumes over 5% too large in our tests."], "caution": "Some of these results are doubtful; see the notes after them.", "values": {"neel_temperature_K": 695, "mean_field_temperature_K": 1160, "curie_weiss_temperature_K": -1340, "model_keeps_the_order": true, "magnon_bandwidth_meV": 338, "mean_spins_with_what_they_induce_μB": {"Cr1": 2.31, "Cr2": 2.29}, "chief_couplings": [{"pair": "Cr1–Cr2", "distance_Å": 2.69, "neighbours": 1, "spins": "opposed", "J_meV": -60.6}, {"pair": "Cr1–Cr2", "distance_Å": 2.69, "neighbours": 1, "spins": "parallel", "J_meV": -26.5}, {"pair": "Cr1–Cr2", "distance_Å": 3.67, "neighbours": 1, "spins": "parallel", "J_meV": 11.8}, {"pair": "Cr1–Cr2", "distance_Å": 3.67, "neighbours": 1, "spins": "opposed", "J_meV": -3.7}, {"pair": "Cr1–Cr2", "distance_Å": 3.83, "neighbours": 2, "spins": "parallel", "J_meV": -23.7}, {"pair": "Cr1–Cr2", "distance_Å": 3.83, "neighbours": 2, "spins": "opposed", "J_meV": -13.4}, {"pair": "Cr1–Cr2", "distance_Å": 4.57, "neighbours": 4, "spins": "half opposed", "J_meV": -13.0}, {"pair": "Cr1–Cr1", "distance_Å": 2.73, "neighbours": 2, "spins": "opposed", "J_meV": -77.0}, {"pair": "Cr1–Cr1", "distance_Å": 4.29, "neighbours": 2, "spins": "opposed", "J_meV": -32.1}, {"pair": "Cr2–Cr2", "distance_Å": 2.73, "neighbours": 2, "spins": "opposed", "J_meV": -84.7}, {"pair": "Cr2–Cr2", "distance_Å": 4.29, "neighbours": 2, "spins": "opposed", "J_meV": -28.2}]}, "structure": {"cell": {"a": 2.732, "b": 4.289, "c": 4.594}, "sites": [["Cr", "1a", 0, 0, 0], ["Cr", "1b", 0, 0.5, 0.3528], ["Rh", "1c", 0.5, 0, 0.4903], ["Ir", "1d", 0.5, 0.5, 0.8592]], "relaxed_in": "r²SCAN", "starting_structure": "a calculated one from the Alexandria database"}, "ground_state": {"method": "r²SCAN", "program": "dft", "energy_above_hull_meV_per_atom": 0, "magnetic_order": "antiferromagnetic"}, "notes_on_the_results": {"notes": ["In this calculation it is a metal.", "All of one atom's couplings add up to: Cr1 +342, Cr2 +329 meV. In such a sum each counts as positive where it favours this order. The model fades them out between 12 and 24 Å, and each sum is of the faded ones, though the chief couplings are given whole. Couplings that aren't listed change these sums markedly. Pairs that the crystal's symmetry relates have different couplings in this order, which no Heisenberg model on a rigid lattice would give. One cause may be that the order strains the cell, so that the pairs' lengths differ from those listed by up to 0.04 Å. The couplings are therefore averaged, and then add up to: Cr1 +299, Cr2 +287 meV. In the model, parallel spins lie 320 meV per spin above this order, with the structure held.", "This order isn't quite stable in the model, but cooling it in UppASD finds nothing that is lower by a thousandth of its energy. That is for the averaged couplings. With those that were calculated, a small turn lowers this order's energy.", "In one direction its order has next to no stiffness, since its layers or chains are hardly coupled or since couplings cancel, and a lone layer or chain of such spins never quite orders. So the Monte Carlo's figure is only an estimate: the temperature at which the order spreads across the finite sample that was simulated, or across one of its layers. Whether and where the real crystal orders would depend on its anisotropy and on quantum fluctuations, which are left out. Couplings that oppose this order cancel 44% of those that favour it. The Monte Carlo's figure is sensitive to errors in that share.", "The magnons are from linear spin-wave theory without anisotropy, and a softer mode lies below the long waves, so no speed is given for them. The higher magnons would be broadened by the electrons' spin flips.", "The response is on a k-mesh of 810 points, with a smearing of 0.1 eV.", "A metal's distant couplings converge slowly. In our test on 142 metals of up to 16 atoms, by the force theorem, a k-mesh 1.5 times as fine, with the couplings faded out by 36 Å, changed the mean-field temperature by a median 1%. It changed those stiffnesses and magnon speeds that we would give as values by a median 3%, and one in ten by over 14%, and it reversed the order's stability against small turns in 9 of the metals.", "The remaining notes are on the crystal's structure and ground state.", "In its magnetic order, a distortion strains the crystal by up to 0.3% and shifts atoms by up to 0.02 Å, which is averaged out in the structure that is given."]}, "run_times": {"this_property": ["r²SCAN single point (8 atoms, 150 k-points, spin-polarised, light settings): 16 s on 4 vCPUs (AMD EPYC).", "r²SCAN single point with exchange couplings (8 atoms, 810 k-points, spin-polarised): 12 min on 16 vCPUs (Intel Xeon).", "UppASD, classical Heisenberg Monte Carlo temperature scan with the model's ground state and spin waves (4 spins and 4,320 couplings per cell, supercells of some thousands of spins): 14 min on 4 vCPUs (AMD EPYC).", "Together these used 4.2 vCPU-hours."]}}